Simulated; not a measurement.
{"formula": "Pd5ZnS", "space_group": "P4/mmm", "property": "orbital make-up of the electronic states", "method": {"name": "r²SCAN, with Löwdin's projections of the states", "program": "our DFT code", "known_error": "In our tests on 61 crystals, our DFT code and VASP agreed within 0.05 eV on a centre and 1 point on a share nine times in ten, but another choice of orbitals often changes a share by 10 to 60% of itself, and typically moves a centre by 0.1 eV, or by 0.3 for an early metal's d and 0.7 for a metal's p."}, "notes": ["Our DFT code projects the states on free atoms' orbitals, made orthogonal by Löwdin's method, and our own script averages over energy, so counts and shares are approximate.", "A shell's centre is the mean energy of the middle 80% of its filled states, over all its element's atoms, and its marks are the means around their 10% and 90% points. Its count includes its share of the bonds, so a formally empty shell has one too.", "In our tests against measurement (in arXiv:1505.05245 and arXiv:2007.11150), r²SCAN put the d states of Zn and Cd 1.6 to 3.2 eV too high.", "Energies are from the Fermi level, and states are counted down to −12 eV, or −17 for Zn 3d and S 3p. A shell may have gaps between its marks, so its centre is a mean and needn't be a level. Weight in a distant band can pull a mark far out, and the centre too.", "Densities of states are of both spins, and are converged to about 5%, except beside narrow peaks and in dips. Those at the Fermi level are averaged over about 0.1 eV, so beside a steep edge they take in its tail.", "The rest of the states lies in shells that aren't named, such as most elements' outer s, or in no orbital, as between the atoms. Most metals' empty p shells aren't projected on, so their neighbours' counts and shares take in part of that weight."], "structure": {"cell": {"a": 3.913, "c": 6.812}, "sites": [["Pd", "1a", 0, 0, 0], ["Pd", "4i", 0, 0.5, 0.2846], ["Zn", "1c", 0.5, 0.5, 0], ["S", "1b", 0, 0, 0.5]], "relaxed_in": "r²SCAN", "starting_structure": "a calculated one, made by putting other elements into a structure from the Materials Project or the Crystallography Open Database and relaxing it with the learned potential PET-OMat"}, "values": {"filled_shells": {"Pd 4d": {"electrons_per_atom": 9.3, "centre_eV": -2.87, "lower_mark_eV": -5.2, "upper_mark_eV": -1.1}, "Zn 3d": {"electrons_per_atom": 10.0, "centre_eV": -6.87, "lower_mark_eV": -7.1, "upper_mark_eV": -6.3}, "S 3p": {"electrons_per_atom": 4.3, "centre_eV": -6.12, "lower_mark_eV": -7.5, "upper_mark_eV": -1.3}}, "states_at_the_fermi_level_per_eV_per_atom": 0.31, "mean_states_per_eV_per_atom_in_ranges_from_the_fermi_level": {"−1.5 to 0 eV": 0.85, "−0.3 to 0 eV": 0.25, "0 to 0.3 eV": 0.3, "0 to 1.5 eV": 0.35}, "shares_at_the_fermi_level_percent": {"Pd 4d": 64, "S 3p": 21, "the rest": 14}, "states_at_the_fermi_level_per_eV_per_atom_of_its_element": {"Pd 4d": 0.28, "Zn 3d": 0.003, "S 3p": 0.45}}, "ground_state": {"method": "r²SCAN", "program": "our DFT code", "energy_above_hull_meV_per_atom": 5, "magnetic_order": "none"}, "notes_on_the_results": {"notes": ["Within 1.5 eV of the Fermi level the density of states, per eV and atom and averaged over about 0.1 eV, is highest (1.89) at the lower end of that range. Within 1.5 eV of the Fermi level it is lowest (0.24) at −0.15 eV."]}, "run_times": {"this_property": ["Our DFT code, r²SCAN single point with density of states (7 atoms, 405 k-points, 2,890-point k-mesh for the density of states): 41 s on 4 vCPUs (AMD EPYC)."]}}